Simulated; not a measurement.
{"series": "Ti on W's site in different crystals", "what_changes": "the host, in order of its band gap", "about": "These values are gathered from the members' own records, and the series may have further members that aren't given here. A pair of members is compared in the methods that have both. The methods disagree on it if two put it in opposite orders, each by more than any stated margin, and it's otherwise too close to tell if one is within that margin. Signs are counted likewise. A percentage is null where the mean size is within the margin. Agreement between methods doesn't show that they're right.", "quantities": [{"quantity": "the acceptor level, at which it turns negative, in eV above the valence-band top", "methods_and_checks": ["Each member is one guest atom in a supercell at one k-point, corrected for the cell's size, and usually by a larger cell in r²SCAN, which in narrow gaps has four. With VASP its structures were searched for in PBEsol and relaxed in r²SCAN, with rVV10 where that is named. The hybrids HSE06 and DD-RSH-CAM, in our DFT code, start mainly from those and from each other's, and r²SCAN's levels are set against HSE06's band edges, so the three aren't independent. Spin–orbit coupling is left out. Where an element has several sites, members may be on different ones. A value that isn't settled is left out, and the members' own records have further doubts. On 104 measured levels r²SCAN was 14% of the gap off on average, which passed our mark. It missed on 3d metals on a site and in Ge. On 105 measured levels HSE06 was 13% of the gap off on average, which passed our mark. It missed on 3d metals on a site, on interstitials and in Ge. On 98 measured levels DD-RSH-CAM was 16% of the gap off on average, which passed our mark. It missed on 3d metals on a site, on interstitials, in Ge, on single acceptors, on interstitial hydrogen and on 3d metals. The tests of the method as it's run here weren't blind: the calculation, and our rules for which values count, were refined after results on those cases had been seen, though nothing was fitted to them. In earlier blind tests against measurement, all three passed our mark on hydrogen and missed it on single donors, and r²SCAN passed it on 3d metals and missed it on single acceptors. A level in the gap is never negative, so the tally of signs says nothing here."], "members": [{"member": "WSe2 (P6_3/mmc)", "r²SCAN+rVV10": 0.31, "HSE06": 0.21, "DD-RSH-CAM": 0.26}, {"member": "WS2 (P6_3/mmc)", "r²SCAN+rVV10": 0.3, "HSE06": 0.15, "DD-RSH-CAM": 0.21}], "agreement": {"margin": 0.05, "all methods": {"on_each_member's_sign": {"agree": 2, "disagree": 0}, "on_each_pair's_order": {"agree": 0, "disagree": 0, "too_close_to_tell": 1}}, "HSE06 against r²SCAN+rVV10": {"on_each_member's_sign": {"agree": 2, "disagree": 0}, "on_each_pair's_order": {"agree": 0, "disagree": 0, "too_close_to_tell": 1}, "mean_difference": -0.125, "mean_absolute_difference_as_percent_of_the_mean_size": 41.0, "mean_absolute_difference_in_changes_between_members_as_percent_of_their_mean_size": null}, "DD-RSH-CAM against r²SCAN+rVV10": {"on_each_member's_sign": {"agree": 2, "disagree": 0}, "on_each_pair's_order": {"agree": 0, "disagree": 0, "too_close_to_tell": 1}, "mean_difference": -0.07, "mean_absolute_difference_as_percent_of_the_mean_size": 23.0, "mean_absolute_difference_in_changes_between_members_as_percent_of_their_mean_size": null}}}, {"quantity": "formation energy from the elements at 0 K, with the Fermi level in mid-gap, in eV", "methods_and_checks": ["The guest comes from its element at 0 K, and any atom that it replaces returns to its own, so no compound limits their chemical potentials. The Fermi level is in the middle of HSE06's gap, and each method has its own lowest charge there. The elements have r²SCAN's structures and magnetic orders in each method, but for weak moments and moves worth under 0.05 eV, and any change that r²SCAN found in a larger supercell is added in each. Unless it's noted otherwise, the r²SCAN and rev-vdW-DF2 values are VASP's, shifted by our DFT code's difference from it on single points in r²SCAN. The HSE06 value comes from the same code and supercells as its levels, with no dispersion forces. The rev-vdW-DF2 value comes from single points in VASP on r²SCAN's structures and spins, at each charge within 0.5 eV of the lowest in r²SCAN. HSE06's and rev-vdW-DF2's formation energies haven't been checked against measurements."], "members": [{"member": "WSe2 (P6_3/mmc)", "note": "HSE06's value rests on elemental Ti and W, and a hybrid is poorly suited to a metal with partly filled d bands.", "r²SCAN+rVV10": -1.49, "HSE06": -1.5, "rev-vdW-DF2": -1.27}, {"member": "WS2 (P6_3/mmc)", "note": "HSE06's value rests on elemental Ti and W, and a hybrid is poorly suited to a metal with partly filled d bands.", "r²SCAN+rVV10": -1.47, "HSE06": -1.57, "rev-vdW-DF2": -1.33}], "agreement": {"margin": 0.1, "all methods": {"on_each_member's_sign": {"agree": 2, "disagree": 0}, "on_each_pair's_order": {"agree": 0, "disagree": 0, "too_close_to_tell": 1}}, "HSE06 against r²SCAN+rVV10": {"on_each_member's_sign": {"agree": 2, "disagree": 0}, "on_each_pair's_order": {"agree": 0, "disagree": 0, "too_close_to_tell": 1}, "mean_difference": -0.055, "mean_absolute_difference_as_percent_of_the_mean_size": 3.7, "mean_absolute_difference_in_changes_between_members_as_percent_of_their_mean_size": null}, "rev-vdW-DF2 against r²SCAN+rVV10": {"on_each_member's_sign": {"agree": 2, "disagree": 0}, "on_each_pair's_order": {"agree": 0, "disagree": 0, "too_close_to_tell": 1}, "mean_difference": 0.18, "mean_absolute_difference_as_percent_of_the_mean_size": 12.2, "mean_absolute_difference_in_changes_between_members_as_percent_of_their_mean_size": null}}}]}